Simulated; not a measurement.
{"formula": "Sr3Ir2Ge2", "space_group": "Pbcm", "property": "relaxed structure and formation energy", "method": {"name": "r²SCAN", "program": "our DFT code", "known_error": "On alloys and other crystals with few anions or none in our tests, it missed measured formation enthalpies by 0.05 eV per atom and volumes by 1.5% on average. Its competing phases and elements may have used any of our builds. Put on one zero, their energies agreed within 0.13 meV per atom in nine of ten, but about one magnetic run in fifty ended in another state."}, "notes": ["A learned potential took the relaxation's first steps, and DFT finished it. No distortion of lower symmetry was looked for, except any that an order of spins or orbitals brings, so the crystal may be unstable against one.", "The values with spin–orbit coupling rest on a further run, with no atom moved. All the others leave it out. In our tests on six compounds, our DFT code and VASP differed by 0.01 eV per atom on average in the coupling's effect on the formation energy.", "The hull is built from a list of measured and predicted phases of these elements, in the same method. Most of those were relaxed by a learned potential and then loosely by DFT, which in a few left the potential's cell as it was.", "In our tests the cohesive energies of 22 transition metals missed by 0.4 eV per atom on average, and a compound carries its elements' errors in proportion.", "The states at the Fermi level are averaged over about 0.1 eV.", "A label such as Sr1 counts that element's sites, in the structure's order.", "The formation energy is relative to fcc Sr (ferromagnetic in r²SCAN, unlike the real metal; the moments lower that metal by about 8 meV per Sr atom), fcc Ir and diamond Ge.", "Our list of phases has no other structure of this formula, so none was compared."], "values": {"formation_energy_eV_per_atom": -0.632, "energy_above_hull_meV_per_atom": 0, "cohesive_energy_eV_per_atom": 4.55, "band_gap_eV": 0.0, "states_at_fermi_level_per_eV_per_atom": 0.41, "unenhanced_sommerfeld_coefficient_mJ_per_K2_per_mol_of_atoms": 0.96, "density_g_per_cm3": 7.78, "volume_Å3_per_atom": 24.16, "magnetic_order": "none", "formation_energy_with_spin_orbit_eV_per_atom": -0.619, "band_gap_with_spin_orbit_eV": 0.0, "states_at_fermi_level_with_spin_orbit_per_eV_per_atom": 0.4, "dimensions_of_bonding": 3, "is_polar": false, "nearest_neighbours_Å": {"Ir–Ge": 2.54, "Sr–Ir": 3.04, "Sr–Ge": 3.06}, "neighbours": {"Sr1": "5 Ge (2 at 3.06 to 3.08 and 3 at 3.46 to 3.47 Å), 4 Ir (2 at 3.20 and 2 at 3.26 Å) and 6 Sr (2 at 3.69 and 4 at 3.91 Å)", "Sr2": "4 Ir at 3.04 to 3.28 Å, 5 Ge at 3.18 to 3.78 Å and 5 Sr at 3.55 to 3.91 Å", "Ir": "3 Ge (1 at 2.54, 1 at 2.55 and 1 at 2.58 Å), 1 Ir at 2.98 Å and 6 Sr at 3.04 to 3.28 Å", "Ge1": "4 Ir (2 at 2.55 and 2 at 2.58 Å) and 8 Sr at 3.27 to 3.78 Å", "Ge2": "2 Ir at 2.54 Å (120° apart) and 7 Sr at 3.06 to 3.47 Å"}, "lowest_mixture_of_other_formulas": [{"formula": "Sr2Ir2Ge", "space_group": "C2/c", "share_of_atoms": 0.429, "formation_energy_eV_per_atom": -0.561, "structure_is_from": "OQMD"}, {"formula": "Sr3Ir4Ge4", "space_group": "I-43m", "share_of_atoms": 0.314, "formation_energy_eV_per_atom": -0.707, "structure_is_by_analogy": true}, {"formula": "Sr2Ge", "space_group": "Pnma", "share_of_atoms": 0.257, "formation_energy_eV_per_atom": -0.649, "structure_is_from": "the Materials Project"}], "energy_above_that_mixture_meV_per_atom": -2}, "structure": {"cell": {"a": 6.083, "b": 8.081, "c": 13.763}, "sites": [["Sr", "4d", 0.1362, 0.227, 0.25], ["Sr", "8e", 0.3642, 0.61, 0.5992], ["Ir", "8e", 0.1326, 0.5242, 0.09], ["Ge", "4c", 0.0875, 0.25, 0], ["Ge", "4d", 0.3287, 0.5772, 0.25]], "relaxed_in": "r²SCAN", "before_relaxation": {"source": "a calculated one from the Alexandria database", "space_group": "Pbcm", "cell": {"a": 6.116, "b": 8.147, "c": 13.875}, "sites": [["Sr", "4d", 0.1357, 0.2284, 0.25], ["Sr", "8e", 0.3634, 0.6099, 0.5995], ["Ir", "8e", 0.1322, 0.5245, 0.0904], ["Ge", "4c", 0.0894, 0.25, 0], ["Ge", "4d", 0.3289, 0.578, 0.25]]}}, "notes_on_the_results": {"notes": ["The relaxed crystal is itself among the listed phases, one from Alexandria.", "No lower state came from starting with parallel or opposed spins."]}, "run_times": {"relaxation_and_ground_state": ["The learned potential PET-MAD, first guess at the structure, which DFT may not use (28 atoms): 11 s on 4 vCPUs (AMD EPYC).", "Our DFT code, r²SCAN single point (28 atoms, 18 k-points, spin-polarised): 88 s on 4 vCPUs (Intel Xeon).", "Our DFT code, r²SCAN single point, 10 runs: from 12 s to 57 s (both of those: 28 atoms, 48 k-points, spin-polarised, light settings) on 16 vCPUs, summing to 5.8 min.", "Our DFT code, r²SCAN relaxation (28 atoms, 60 k-points, 7 steps): 21 s on 16 vCPUs (AMD EPYC).", "Our DFT code, r²SCAN single point with band energies (28 atoms, 105 k-points, bands at 90 k-points): 28 s on 16 vCPUs (AMD EPYC).", "Our DFT code, r²SCAN single point with density of states (28 atoms, 32 k-points, 256-point k-mesh for the density of states): 46 s on 16 vCPUs (Intel Xeon).", "Our DFT code, r²SCAN+SOC single point with density of states (28 atoms, 32 k-points, 256-point k-mesh for the density of states): 3.8 min on 16 vCPUs (Intel Xeon).", "Together these used 3.1 vCPU-hours."]}}